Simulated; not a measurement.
{"formula": "RuP3", "space_group": "P-1", "property": "Seebeck coefficient against doping and temperature", "of": {"carriers": "electrons"}, "method": {"name": "Boltzmann equation at a constant relaxation time, on r²SCAN's bands with spin–orbit coupling", "program": "The DFT code and BoltzTraP2 26.3.1"}, "notes": ["BoltzTraP2 interpolated the bands from 477 k-points that symmetry leaves distinct, and misses further points near the edges by about 1 meV.", "Each mass is that of one parabolic band with as many electrons and the same conductivity or Seebeck coefficient. Those are of the electrons alone, and count the undoped crystal's own among them.", "The values without an axis are for grains of all orientations side by side. In so low a symmetry the axes are the conductivity's principal ones, which are found anew at each doping and temperature.", "While one sign of carrier conducts, the coefficient depends on how the relaxation time changes with energy, and not on its length. The second set of values has scattering in proportion to the density of states, which in doped crystals missed measurements by more, nearly always falling short, and sometimes had the wrong sign.", "The highest power factor is sought among the dopings of 10¹⁷ to 10²¹ per cm³ that give the coefficient the carriers' own sign, and leave the Fermi level within 0.5 eV of the gap.", "Doping only moves the Fermi level in the static crystal's bands, which is crude at 10²¹ per cm³. Phonon drag and polarons are left out, and whether the crystal can be so doped or so heated isn't calculated.", "The remaining notes are on the crystal's structure and ground state.", "The gap in r²SCAN is typically 20 to 30% too narrow, by our tests."], "caution": "Some of these results are doubtful; see the notes after them.", "values": {"net_doping_per_cm3": [1e+18, 1e+19, 1e+20, 1e+21], "seebeck_coefficient_microvolt_per_K": {"300 K": [-538, -342, -163, -56], "600 K": [-644, -447, -255, -97], "900 K": [-648, -502, -307, -127]}, "seebeck_coefficient_with_scattering_by_density_of_states_microvolt_per_K": {"300 K": [-472, -277, -101, -5], "600 K": [-567, -370, -178, -31], "900 K": [-601, -428, -234, -63]}, "seebeck_coefficient_by_axis_microvolt_per_K": {"best conducting": {"300 K": [-533, -337, -159, -70], "600 K": [-653, -456, -267, -116], "900 K": [-661, -520, -325, -145]}, "second": {"300 K": [-541, -345, -164, -37], "600 K": [-633, -435, -240, -68], "900 K": [-639, -478, -282, -96]}, "third": {"300 K": [-549, -353, -173, -53], "600 K": [-650, -452, -259, -88], "900 K": [-627, -502, -307, -123]}}, "conductivity_over_relaxation_time_1e18_per_ohm_m_s": {"300 K": [0.036, 0.36, 3.4, 22], "600 K": [0.028, 0.27, 2.6, 19], "900 K": [0.023, 0.21, 2.0, 16]}, "conductivity_over_relaxation_time_by_axis_1e18_per_ohm_m_s": {"best conducting": {"300 K": [0.052, 0.52, 4.8, 35], "600 K": [0.039, 0.39, 3.8, 31], "900 K": [0.035, 0.32, 3.1, 27]}, "second": {"300 K": [0.044, 0.43, 4.1, 22], "600 K": [0.033, 0.33, 3.1, 18], "900 K": [0.025, 0.23, 2.2, 14]}, "third": {"300 K": [0.012, 0.12, 1.2, 9.0], "600 K": [0.01, 0.1, 0.99, 7.2], "900 K": [0.0088, 0.079, 0.76, 5.9]}}, "undoped_seebeck_coefficient_microvolt_per_K": {"600 K": -443, "900 K": -292}, "undoped_seebeck_coefficient_with_scattering_by_density_of_states_microvolt_per_K": {"600 K": -699, "900 K": -473}, "undoped_seebeck_coefficient_by_axis_microvolt_per_K": {"best conducting": {"600 K": -240, "900 K": -216}, "second": {"600 K": -744, "900 K": -434}, "third": {"600 K": -496, "900 K": -252}}, "undoped_conductivity_over_relaxation_time_1e18_per_ohm_m_s": {"600 K": 0.00011, "900 K": 0.0082}, "undoped_conductivity_over_relaxation_time_by_axis_1e18_per_ohm_m_s": {"best conducting": {"600 K": 0.00017, "900 K": 0.013}, "second": {"600 K": 0.00011, "900 K": 0.008}, "third": {"600 K": 4.2e-05, "900 K": 0.0034}}, "undoped_carriers_of_each_sign_per_cm3": {"600 K": 2700000000000000.0, "900 K": 2.7e+17}, "fermi_level_above_the_conduction_band_bottom_eV": {"300 K": [-0.1, -0.04, 0.04, 0.18], "600 K": [-0.26, -0.14, -0.01, 0.16], "900 K": [-0.45, -0.28, -0.09, 0.12]}, "conductivity_mass_in_electron_masses": {"300 K": [0.78, 0.79, 0.84, 1.3], "600 K": [1.0, 1.0, 1.1, 1.5], "900 K": [1.3, 1.4, 1.4, 1.8]}, "seebeck_mass_in_electron_masses": {"300 K": [1.4, 1.4, 1.5, 1.9], "600 K": [1.6, 1.6, 1.6, 1.7], "900 K": [1.7, 1.7, 1.7, 1.6]}, "highest_power_factor_over_relaxation_time_1e10_W_per_m_K2_s": {"300 K": 9.1, "600 K": 22, "900 K": 28}, "doping_at_that_power_factor_per_cm3": {"300 K": 2e+20, "600 K": 4e+20, "900 K": 5e+20}, "seebeck_coefficient_at_that_power_factor_microvolt_per_K": {"300 K": -129, "600 K": -157, "900 K": -178}, "gap_of_these_bands_eV": 1.17}, "structure": {"cell": {"a": 5.895, "b": 5.953, "c": 8.118, "alpha": 68.66, "beta": 70.26, "gamma": 72.78}, "sites": [["Ru", "2i", 0.2232, 0.3664, 0.0437], ["Ru", "2i", 0.2726, 0.0699, 0.6278], ["P", "2i", 0.1604, 0.7815, 0.3424], ["P", "2i", 0.1774, 0.6619, 0.7658], ["P", "2i", 0.1825, 0.0519, 0.9409], ["P", "2i", 0.3068, 0.4713, 0.5521], ["P", "2i", 0.3297, 0.0814, 0.3195], ["P", "2i", 0.3476, 0.6832, 0.0855]], "relaxed_in": "r²SCAN", "starting_structure": "a calculated one from the Materials Project"}, "ground_state": {"method": "r²SCAN", "program": "dft", "energy_above_hull_meV_per_atom": 0, "magnetic_order": "none"}, "notes_on_the_results": {"notes": ["The undoped crystal's own electrons and holes change the coefficient by 10 μV/K or more up to 10¹⁸ per cm³ at 900 K, and the second set's often at heavier doping and lower temperature too. Those values hang on the gap, and on giving electrons and holes the same relaxation time. r²SCAN usually makes a gap too narrow. HSE06 gives these bands a gap of 1.91 eV.", "The bands have a gap of 1.17 eV, against a gap of 1.18 eV without spin–orbit coupling.", "Within 0.3 eV of their bottom, the conduction bands have minima at a point near k = (0.18, 0.33, 0.48) (2 valleys). Here k is in the reciprocal axes of the conventional cell. Valleys with a barrier of under 15 meV between them count as one.", "The undoped values hang on the gap, and the coefficient above all on the assumption that electrons and holes have the same relaxation time. At 600 K they hold only for a perfect crystal, since a real one's defects can outnumber so few carriers. At 600 K the coefficient can be tens of μV/K off, since the sums count no state over 18 kT from the Fermi level. At 300 K the gap is too wide for the sums to give them."], "on_the_method": {"known_error": "In our only tests with gaps over 1 eV in r²SCAN, on three oxides and TiCoSb, whose gaps reach 2.2 eV, it fell short of all 14 measured coefficients, typically by a third."}}, "run_times": {"this_property": ["r²SCAN+SOC single point with band energies, 4 runs (16 atoms, 48 k-points): from 33 s (bands at 99 k-points) to 49 s (bands at 153 k-points) on 16 vCPUs (AMD EPYC), summing to 2.9 min.", "BoltzTraP2, band interpolation and Boltzmann transport (16 atoms, 12 bands, 477 irreducible k-points): 11 s on 4 vCPUs (AMD EPYC).", "BoltzTraP2, band interpolation and search for valleys (16 atoms, 12 bands, 477 irreducible k-points): 6 s on 4 vCPUs (AMD EPYC).", "Together these used 47 vCPU-minutes."]}}